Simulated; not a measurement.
{"formula": "LiGaCl4", "space_group": "I-4", "property": "spin–orbit splittings at the band edges", "method": {"name": "r²SCAN with spin–orbit coupling", "program": "dft", "known_error": "In our tests on 11 semiconductors with no atom heavier than tellurium, r²SCAN's split-off energies were typically 5% under the measured ones (in Carrier and Wei, arXiv:cond-mat/0403409), while its gaps are usually too narrow, and its spin splittings have had only one test against measurement (Sakano et al., arXiv:1205.3005)."}, "notes": ["The bands, and so the gap, were made self-consistent with spin–orbit coupling, with no atom moved.", "The remaining notes are on the crystal's structure and ground state.", "The gap of a halide in r²SCAN+rVV10 is typically 25 to 35% too narrow, by our tests."], "caution": "The crystal's structure or ground state is in some doubt; see the notes after the results.", "values": {"r²SCAN_gap_without_the_coupling_eV": 5.3, "r²SCAN_gap_with_the_coupling_eV": 5.28, "valence_top_at": "Γ", "conduction_bottom_at": "Γ", "valence_spin_splitting_meV": 0, "valence_spin_splitting_coefficient_α_eV_Å": 0.06, "conduction_spin_splitting_meV": 0, "conduction_spin_splitting_coefficient_α_eV_Å": "under 0.05"}, "structure": {"cell": {"a": 5.393, "c": 10.28}, "sites": [["Li", "2a", 0, 0, 0], ["Ga", "2c", 0, 0.5, 0.25], ["Cl", "8g", 0.2412, 0.271, 0.1281]], "relaxed_in": "r²SCAN+rVV10", "starting_structure": "a calculated one from the Open Quantum Materials Database"}, "ground_state": {"method": "r²SCAN+rVV10", "program": "dft", "energy_above_hull_meV_per_atom": 6, "magnetic_order": "none"}, "notes_on_the_results": {"notes": ["Without the coupling, neither edge is a threefold level that lies clear of the other bands, so no split-off energy is given.", "Spins at the valence edge: the band's two branches lie within 1 meV of each other. Near Γ they part by 2αk, with a linear coefficient α of 0.06 eV Å across [0 0 1] and next to nothing along it. The spins turn the opposite way to k as k goes round the point, in Dresselhaus's pattern. Their component along any one axis makes up at most 50% of their squared length, with each direction of k weighted by its splitting squared. Rashba's pattern makes up 0% of the spins' squared length, with the same weights.", "Spins at the conduction edge: the band's two branches lie within 1 meV of each other. Near Γ they have no splitting that is linear in k, or one with a coefficient under 0.05 eV Å. The fit gives about 0.005, which is too small to be resolved here.", "The remaining notes are on the crystal's structure and ground state.", "The crystal lies 6 meV per atom above another structure of this formula, one from the Materials Project in space group P2_1/c."]}, "run_times": {"this_property": ["r²SCAN single point, 2 runs (6 atoms): 6 s (75 k-points) and 9 s (245 k-points) on 4 vCPUs (Intel Xeon).", "r²SCAN single point with band energies, 2 runs (6 atoms, 75 k-points): 8 s (bands at 18 k-points) and 13 s (bands at 81 k-points) on 4 vCPUs (Intel Xeon).", "r²SCAN+SOC single point with band energies (6 atoms, 75 k-points, with a search for the band edges over many further k-points): 9 s on 16 vCPUs (Intel Xeon).", "Together these used 4.8 vCPU-minutes."]}}